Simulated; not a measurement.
{"formula": "Dy3Fe2Si3", "space_group": "Cmcm", "property": "electric field gradients and quadrupole couplings", "method": {"name": "r²SCAN", "program": "our DFT code", "known_error": "In our tests on 74 crystals, none a known magnet or with a U, 83 quadrupole couplings lay typically 10% from the measured ones, but small ones can be far off, and in four salts with nearly degenerate d orbitals Fe's Mössbauer splittings were mostly 1.6 to 3 times too large."}, "notes": ["The gradients are for atoms at rest. Vzz is the tensor's principal value of largest size. A site's number counts its element's sites in the structure's order.", "The gradients are those of the magnetic state, whose order, uneven filling of the orbitals or slight distortion can give a site a gradient or an asymmetry that the structure's symmetry forbids. Where it makes a site's atoms differ, the largest is given.", "In our tests on five metals of lanthanides with 4f in the core, each relaxed in both codes, our DFT code's and VASP's gradients at atoms other than the lanthanide and Pt differed by up to a quarter, and small ones and their asymmetries by more.", "The remaining notes are on the crystal's structure and ground state.", "Dy is calculated as trivalent, with its 4f electrons held in the core, so their moment and levels are left out. Its PAW file is pslibrary's, regenerated with an added f projector that was set by agreement with VASP.", "r²SCAN puts the magnetic metals Cr, Fe and Co too low in energy beside many of their compounds, so one that has been made can seem unstable, most of all where that element is among its competing phases.", "r²SCAN can give a metal moments that are too large, or that the real one lacks, and can choose the wrong order."], "caution": "Some of these results are doubtful; see the notes after them.", "structure": {"cell": {"a": 4.134, "b": 10.493, "c": 13.792}, "sites": [["Dy", "4c", 0, 0.1332, 0.25], ["Dy", "8f", 0, 0.4185, 0.1125], ["Fe", "8f", 0, 0.2858, 0.5833], ["Si", "4c", 0, 0.8263, 0.25], ["Si", "8f", 0, 0.1194, 0.0399]], "relaxed_in": "r²SCAN", "starting_structure": "a calculated one from the Materials Project"}, "values": {"sites": {"Dy1": {"Vzz_1e21_V_per_m2": null}, "Dy2": {"Vzz_1e21_V_per_m2": null}, "Fe": {"Vzz_1e21_V_per_m2": -2.76, "asymmetry": 0.4, "Vzz_axis": "towards a neighbouring Si"}, "Si1": {"Vzz_1e21_V_per_m2": -1.32, "asymmetry": 0.31}, "Si2": {"Vzz_1e21_V_per_m2": 3.78, "asymmetry": 0.35}}}, "ground_state": {"method": "r²SCAN", "program": "our DFT code", "energy_above_hull_meV_per_atom": 34, "magnetic_order_without_4f_moments": "antiferromagnetic"}, "notes_on_the_results": {"notes": ["In 10²¹ V/m², Vzz comes out as −12.5 (asymmetry 0.17) at Dy1 and −4.33 (asymmetry 0.47) at Dy2. That isn't given as a value, since the 4f electrons are frozen as a round shell, which leaves out their own gradient.", "By Löwdin's projections, Fe's d orbitals hold 6.77 electrons, and dxy + dx²−y² − (dxz + dyz)/2 − dz² is −0.11, with z along the axis of Vzz. These counts move charge from anions to cations, so they compare only between sites with like neighbours, and to about 0.03 electron. A positive imbalance makes Vzz more positive, but uneven p orbitals, which aren't counted, often outweigh it.", "At Si1 and Si2, a coarser mesh of k-points may change the gradient by up to a quarter, or by 0.04 × 10²¹ V/m² where it is small.", "The remaining notes are on the crystal's structure and ground state.", "In its magnetic order, a distortion shifts atoms by up to 0.02 Å, which is averaged out in the structure that is given."]}, "run_times": {"this_property": ["Our DFT code, r²SCAN single point with electric field gradients, 2 runs (32 atoms, spin-polarised): 2.7 min (96 k-points) and 3.9 min (176 k-points) on 16 vCPUs (AMD EPYC).", "Our DFT code, r²SCAN single point (32 atoms, 144 k-points, spin-polarised): 4.5 min on 16 vCPUs (AMD EPYC).", "Together these used 2.9 vCPU-hours."]}}